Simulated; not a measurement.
{"formula": "BaCu2GeS4", "space_group": "P3_121", "property": "point defect", "of": {"defect": "N on S's site", "site": ["S", "6c", 0.0944, 0.7632, 0.498]}, "method": {"name": "r²SCAN supercell at one k-point, searched from several starting structures in PBEsol, corrected for its size, and set against HSE06's band edges", "program": "VASP 6.6.1, with our DFT code for the band edges and the permittivity, and pydefect 0.10.1 for the correction", "known_error": "Twenty-four acceptors' levels were 0.26 eV from measured ones on average, and mostly too deep; formation energies were 0.5 eV off for Schottky and Frenkel pairs, nearly all in halides, and a like calculation of neutral oxygen vacancies was 0.8 eV off."}, "notes": ["Charges from +1 to −1 were calculated, in a supercell of 72 atoms whose images lie 10.8 Å apart. There, at one mean-value k-point, away from Γ, VASP relaxed nine defect structures with PBEsol, and then, with r²SCAN, the best at each charge that the defect held. A relaxation stops, often at its first step in the second functional, once it is predicted to gain under 4 meV more in the first or 8 meV in the second, and that gain is counted. One that runs out of steps may have up to 50 meV left. The size correction (after Kumagai and Oba) uses a static permittivity of 10.3 to 10.4 by axis. Of two sites it is on the one that is lowest at a charge of −1, by 0.16 eV in PBEsol. Its other charges were started only there, and on another site its levels may differ.", "N₂ is taken as no richer than at 1000 K and 1 bar, and all else is at 0 K.", "The remaining notes are on the crystal's structure and ground state.", "A measured crystal that otherwise matches it is reported with a distortion to a lower symmetry, which the calculated one lacks.", "r²SCAN puts Cu's and Ag's filled d levels too high, so such a compound's gap is typically 0.6 to 1.1 eV too narrow, and can close."], "caution": "Some of these results are doubtful; see the notes after them.", "structure": {"cell": {"a": 6.229, "c": 15.446}, "sites": [["Ba", "3a", 0.4318, 0, "1/3"], ["Cu", "6c", 0.0684, 0.4218, 0.4221], ["Ge", "3b", 0.2886, 0, "5/6"], ["S", "6c", 0.0461, 0.5306, 0.0528], ["S", "6c", 0.0944, 0.7632, 0.498]], "relaxed_in": "r²SCAN", "starting_structure": "a measured one from the Crystallography Open Database"}, "values": {"host_band_gap_eV": 2.39, "stable_charges": [0, -1], "transition_levels": [{"charges": "0/-1", "above_valence_band_eV": 0.84, "below_conduction_band_eV": 1.54}], "formation_energy_with_fermi_level_at_valence_band_top_eV": {"+1": 3.78, "0": 2.79, "-1": 3.64}, "formation_energy_with_fermi_level_in_mid_gap_eV": 2.44, "growth_for_these_energies": {"favours_the_defect": "most", "chemical_potentials_from_elements_at_0_K_eV": {"N": -1.03, "S": -0.87}, "in_equilibrium_with": ["elemental Cu", "elemental Ge", "N₂ gas at 1000 K and 1 bar", "solid Ba₂GeS₄ (structure by analogy)"]}, "unpaired_electrons": {"0": 1, "-1": 0}}, "ground_state": {"method": "r²SCAN", "program": "our DFT code", "energy_above_hull_meV_per_atom": 0, "magnetic_order": "none"}, "notes_on_the_results": {"notes": ["Aligned by the mean electrostatic potential, HSE06's valence-band top lies 0.67 eV below r²SCAN's, and its conduction-band bottom 0.24 eV above r²SCAN's, whose gap is 1.48 eV with the supercell's settings. Unless it is said below, a deep level stays put while those edges move, so its depth changes by that edge's shift.", "At a charge of −1, it has 1 Ge at 1.82 Å, 2 Cu at 2.01 Å and 2 Ba at 2.94 to 3.00 Å, where S had 1 Ge at 2.24 Å, 2 Cu at 2.33 to 2.36 Å and 2 Ba at 3.16 to 3.19 Å. At a charge of 0, with one unpaired electron and 64% of the atoms' spin on one N and two Cu, it has 1 Ge at 1.85 Å, 2 Cu at 1.96 Å and 2 Ba at 3.11 Å, where S had 1 Ge at 2.24 Å, 2 Cu at 2.33 to 2.36 Å and 2 Ba at 3.16 to 3.19 Å.", "The following capture's numbers are only for information, and aren't settled, since its level may in truth be shallow. At a charge of 0 the defect can capture an electron from the conduction-band bottom, which frees 1.54 eV. The atoms then move, by 2.8 amu^½ Å in mass-weighted distance, and give 0.22 eV to phonons, so the emission peaks at 1.33 eV. Of that relaxation, 0.08 eV is the correction for the cell's size, mostly for the ions' polarisation beyond it. The motion and its forces are only those within the cell. By the forces that set off that motion, the phonons' mean energy is 32 meV, and so the Huang–Rhys factor is 6.8. That makes the band 0.20 eV wide at half its height in the cold, and 0.27 eV at 300 K. The two states' parabolas cross 2.0 eV up, which is the classical barrier to capture without light. Any error in HSE06's gap passes into these energies.", "At a charge of +1, where it isn't stable, the last carriers may be the band's own, which only so small a cell holds near the defect. The depth of the level (0/−1) is nearly all the valence-band top's move to HSE06's and the size correction, so it may in truth be shallow. Only the nearest neighbours are listed, so longer bonds may be left out.", "The remaining notes are on the crystal's structure and ground state.", "The crystal's relaxation began in space group P3_1 with 24 atoms in the primitive cell, and ended within 0.03 Å of the higher symmetry of space group P3_121."]}, "run_times": {"this_property": ["Our DFT code, r²SCAN single point (24 atoms, 36 k-points): 27 s on 4 vCPUs (Intel Xeon Platinum 8259CL).", "Our DFT code, HSE06 single point with band energies (24 atoms, 36 k-points, bands at 1 k-point): 4.3 min on 16 vCPUs (AMD EPYC).", "Our DFT code, r²SCAN single point with band energies (24 atoms, 50 k-points, bands at 4 k-points): 38 s on 4 vCPUs (Intel Xeon Platinum 8488C).", "Our DFT code, r²SCAN DFPT Γ-point phonons, permittivity and Born charges with their ground state (24 atoms, 50 k-points, further k-points of its own for the field's response): 4.0 min on 16 vCPUs (AMD EPYC).", "pydefect, finite-size charge corrections, 17 runs: 2 to 5 s each on 4 vCPUs (AMD EPYC), summing to 45 s.", "Its runs, timed or not, include those on the perfect crystal, and any on an element, but not those behind its hull of competing phases."]}}